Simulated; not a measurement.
{"formula": "CoTi2O2(PO4)2", "space_group": "P2_1/c", "property": "vacancy", "of": {"defect": "Ti vacancy", "charge": 0}, "method": {"name": "r²SCAN+U (U = 2.3 eV on Co and 1.4 eV on Ti) supercell, relaxed in a fixed cell", "program": "dft", "known_error": ""}, "notes": ["Only the neutral defect was calculated, though in a crystal with a gap a charged one may cost less.", "The remaining notes are on the crystal's structure and ground state.", "In our tests on oxides, the gap in r²SCAN with a U missed measured ones by 0.5 eV on average, and was about as often too wide as too narrow.", "r²SCAN+U can choose the wrong magnetic order, or give one to a crystal that really has none."], "caution": "Some of these results are doubtful; see the notes after them.", "values": {"formation_energy_with_its_atom_put_in_its_element_eV": null, "element_as": null, "change_of_net_moment_muB": null}, "structure": {"cell": {"a": 7.364, "b": 7.393, "c": 7.298, "beta": 119.11}, "sites": [["Co", "2a", 0, 0, 0], ["Ti", "4e", 0.267, 0.2231, 0.791], ["P", "4e", 0.2463, 0.6239, 0.9963], ["O", "4e", 0.0574, 0.7495, 0.4081], ["O", "4e", 0.2235, 0.0027, 0.3182], ["O", "4e", 0.2327, 0.1629, 1.0039], ["O", "4e", 0.2576, 0.5111, 0.1775], ["O", "4e", 0.4411, 0.7401, 0.0746]], "relaxed_in": "r²SCAN+U (U = 2.3 eV on Co and 1.4 eV on Ti)", "starting_structure": "a calculated one from the Materials Project"}, "ground_state": {"method": "r²SCAN+U", "program": "dft", "energy_above_hull_meV_per_atom": 0, "magnetic_order": "ferromagnetic", "kind_of_order_is_decided_in_this_method": false}, "notes_on_the_results": {"notes": ["Those differ slightly, which adds to the error of any difference between the runs, and can by itself fail a check.", "Its energy isn't settled. It changes how the orbitals are filled over 5.0 Å away, so the supercell has left the crystal's state. In a supercell of 90 atoms that repeats every 10.4 Å, the calculation gave 14.12 eV for the vacancy, against Ti's fitted energy. The cell's net moment changed by +2.00 μB. A lone vacancy's energy in this crystal may be very different, so nothing here counts as a value. A learned potential (PET-OMat) gave DFT its first guess. Five further starting structures for DFT had a new bond or two between the vacancy's anions, or one anion moved into the empty site. Those gave no clearly lower form.", "The remaining notes are on the crystal's structure and ground state.", "The magnetic order is undecided, since the lowest states are too close to rank with confidence."]}, "run_times": {"this_property": ["The learned potential PET-OMat, relaxations of a supercell with a vacancy (89 atoms, 1 defect position): 3.2 min on 16 vCPUs (AMD EPYC).", "r²SCAN+U relaxation in a fixed cell, 24 runs (8 k-points, spin-polarised): from 2.7 min (90 atoms, 6 steps) to 18 min (89 atoms, 26 steps) on 16 vCPUs (AMD EPYC), summing to 4.0 h.", "r²SCAN+U single point, 3 runs (spin-polarised): from 14 s (30 atoms, 24 k-points) to 2.9 min (89 atoms, 3×3×3 k-mesh) on 16 vCPUs (AMD EPYC), summing to 3.7 min.", "r²SCAN+U relaxation in a fixed cell, with its SCF unconverged (89 atoms, 8 k-points, spin-polarised, 5 steps): 31 min on 16 vCPUs (AMD EPYC).", "r²SCAN+U relaxation in a fixed cell (89 atoms, 8 k-points, spin-polarised, 16 steps): 1.8 h on 32 vCPUs (AMD EPYC).", "Together these used 132 vCPU-hours.", "Its runs, timed or not, include those on the perfect crystal, but not any shared ones behind its element's energy."]}}